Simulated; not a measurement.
{"formula": "HfZrO4", "space_group": "P-1", "property": "quasiparticle band gap", "method": {"name": "G₀W₀ from r²SCAN, without phonons or spin–orbit coupling, but for the values that name the coupling", "program": "dft", "known_error": "In our tests on 47 oxides of early transition metals, G₀W₀ from r²SCAN was nearly always too wide: by 0.3 eV on average against ten band gaps, and by 1.2 against 37 edges of absorption. With Ti, V or Cr that is probably partly because our basis is incomplete."}, "notes": ["For the gap with spin–orbit coupling, each band edge is moved as the coupling moves it in r²SCAN.", "Excitons absorb light below this gap: by some tens of meV in a covalent semiconductor, by up to several tenths of an eV in an oxide, and by 1 to 4 eV where molecular ions or separate groups, such as NO₂⁻ or VO₄³⁻, hold them.", "The DFT code gives the quasiparticle levels, and our own scripts extrapolate them in plane waves and k-points and interpolate them onto a denser mesh of k-points.", "Coordinates of k are in the reciprocal axes of the conventional cell."], "values": {"band_gap_eV": 5.81, "gap_type": "indirect, but nearly direct", "valence_top_at": "Γ", "conduction_bottom_at": "zone-boundary point k = (0.5, 0, 0)", "least_direct_gap_eV": 5.87, "least_direct_gap_at": "near k = (0.45, 0.01, −0.13)", "numerical_error_eV": 0.08, "quasiparticle_weight_at_valence_top": 0.77, "quasiparticle_weight_at_conduction_bottom": 0.82, "gap_between_the_same_states_in_r²SCAN_eV": 4.31, "gap_between_the_same_states_with_bare_exchange_eV": 14.6, "band_gap_with_spin_orbit_eV": 5.81, "least_direct_gap_with_spin_orbit_eV": 5.87}, "structure": {"cell": {"a": 5.134, "b": 5.204, "c": 5.313, "alpha": 89.89, "beta": 80.57, "gamma": 89.85}, "sites": [["Hf", "2i", 0.223, 0.4588, 0.2084], ["Zr", "2i", 0.2246, 0.0427, 0.7095], ["O", "2i", 0.0505, 0.7553, 0.9783], ["O", "2i", 0.052, 0.7404, 0.4781], ["O", "2i", 0.429, 0.1673, 0.3436], ["O", "2i", 0.4319, 0.3343, 0.8448]], "relaxed_in": "r²SCAN", "starting_structure": "an ordered model of a disordered alloy, made by putting other elements into a structure from the Materials Project or the Crystallography Open Database and relaxing it with the learned potential PET-OMat"}, "ground_state": {"method": "r²SCAN", "program": "dft", "energy_above_hull_meV_per_atom": 0, "band_gap_eV": 4.31, "band_gap_with_spin_orbit_eV": 4.31, "magnetic_order": "none"}, "notes_on_the_results": {"notes": ["On 36 k-points, with the screening and the empty bands cut off at 100 eV, G₀W₀'s gap is an unconverged 5.47 eV. Extrapolating the mesh, from 16 and 36 points, changes that by 0.00 eV. Extrapolating the basis, by runs with harder PAW files and cutoffs of up to 260 eV on a coarser mesh, and by a remainder that is fitted to higher cutoffs in small cells, changes it by +0.34 eV. The numerical error is about ±0.08 eV, mostly from the basis.", "Spin–orbit coupling changes r²SCAN's gap by under 0.02 eV."]}, "run_times": {"this_property": ["G₀W₀@r²SCAN quasiparticle energies with their ground state, 5 runs (12 atoms): from 9 s (4 k-points, 380 bands, 100 eV screening cutoff) to 67 s (4 k-points, 1,395 bands, 260 eV screening cutoff) on 4 vCPUs (AMD EPYC), summing to 2.5 min.", "G₀W₀@r²SCAN quasiparticle energies with their ground state (12 atoms, 36 k-points, 380 bands, 100 eV screening cutoff): 22 s on 16 vCPUs (AMD EPYC).", "r²SCAN single point with band energies, 2 runs (12 atoms, 72 k-points): 8 s (bands at 1 k-point) and 9 s (bands at 20 k-points) on 4 vCPUs (AMD EPYC).", "r²SCAN+SOC single point with band energies (12 atoms, 72 k-points, with a search for the band edges over many further k-points): 15 s on 16 vCPUs (AMD EPYC).", "Together these used 21 vCPU-minutes."]}}